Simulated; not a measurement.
{"material": "amorphous SiO₂/largely crystalline HfO₂ with an oxide layer of 75% Mo and 25% La", "family": "dipole layers between amorphous silica and largely crystalline hafnia", "design": {"dopant": "Mo", "codopant": "La", "share": 25}, "added_cations_1e14_per_cm2": {"La": 1.81, "Mo": 5.44}, "method": "Learned potentials made this structure. NEP89 quenched the two films, and PET-MAD relaxed them, and then, with every mass set to 25 u, melted the middle of the stack at 5000 K, held it at 3200 K for 4.5 ps, cooled it to 1400 K in 9 ps and then to 100 K, and relaxed it. r²SCAN at 500 eV (PAW, Γ point, dipole correction) then relaxed it for up to 12 steps, towards 0.12 eV/Å. Atoms tagged 0 stayed where the potentials put them, and those tagged 2 moved as one body. The undoped stacks' and crystalline oxides' values were calculated beforehand in the DFT code, with the same PAW files. A threshold shift is the vacuum step of a blank, which is the same stack with a layer of HfO₂, less this stack's.", "check_against_measurements": "This method missed its check: for six elements, differences between mean shifts were 0.32 V off, where 0.25 was allowed and predicting no change gives 0.44. That supports a large change's direction, and not its size. The other quantities are unchecked. No measured shift was compared for Mo.", "limits": "There is no silicon channel, gate metal or fixed charge, and the layer was put at the interface by hand. The potentials have no explicit long-range electrostatics. PET-MAD's energies favour large dipoles more than r²SCAN's do, so it probably exaggerates differences between layers. The slab's free faces can set its gap. The melt's height is fixed by an assumed volume for each oxide, which the added thickness mostly repeats.", "note": "This is one small glass. Its step scatters from glass to glass by 0.6 to 1.2 V, depending on the layer, so only the mean of many is a prediction. A state's shares are as the DFT code divides it among the atoms, and another division would give other shares.", "zero_of_the_shifts": "The blank only adds HfO₂ to HfO₂, which should shift nothing, yet its vacuum step lies 0.26 ± 0.05 V from that of the stack with no layer, for an unknown cause. So the zero of these shifts is unsure by about that much, and those from the blank were mostly more negative than the measured ones.", "threshold_shift_of_all_cells_V": {"mean": -0.326, "standard_error": 0.084, "cells": 125, "mean_from_the_stack_with_no_layer": -0.053}, "r2SCAN": {"vacuum_step_hafnia_less_silica_eV": -0.789, "slab_gap_eV": 1.707, "highest_filled_state_shares": {"O": 0.95, "Si": 0.0, "Hf": 0.05, "Mo": 0.0, "La": 0.0}, "lowest_empty_state_shares": {"O": 0.38, "Si": 0.02, "Hf": 0.0, "Mo": 0.6, "La": 0.0}, "threshold_shift_V": -0.781, "largest_force_left_eV_per_angstrom": 0.101, "dopants": {"La": {"effective_coordination_number": 6.53, "oxygen_bond_angstrom": 2.491, "share_of_its_oxygens_on_Si": 0.07, "share_of_its_oxygens_on_Hf": 0.57}, "Mo": {"effective_coordination_number": 3.87, "oxygen_bond_angstrom": 1.779, "share_of_its_oxygens_on_Si": 0.24, "share_of_its_oxygens_on_Hf": 0.36}}, "Si_O_Si_bridges": 44, "oxygens_on_one_Si": 9, "O_O_bonds": 0}, "structure_from_the_learned_potentials": {"cell_angstrom": [10.5, 10.5, 30.0], "elements": "O Si Si O O Si Si O O Si O O O O O O Si Si O O O O O Si O O O O O Si O O Si Si Si O O O O O Si O Si O O Si O Si O O O O O O Si Si Si O Si O Si O O O O O Si Si Si O O O O O O O Hf O O Hf Hf O Hf O Hf O O Hf O O O Hf O O Hf O Hf O O Hf O O O O Hf O O O Hf Hf O O O Hf O Hf O Hf O O O Hf O Hf O Hf O O O Hf O O Hf O O Hf O Hf O O O Hf O O O O Mo O O O Mo O Mo O Mo La O O Mo O O O O O O La O O O Mo O O O", "tags": "01110110100100100000110011110000010110001101001101000110001101001101100012212112121121211212222111121122221221122221211121122112121112212211212211111111111111111111111111111", "positions_angstrom": [[3.617, 1.126, 7.183], [1.473, 1.837, 10.54], [7.769, 0.814, 11.655], [8.148, 0.986, 10.082], [2.63, 7.328, 5.357], [5.468, 6.261, 12.59], [3.45, 1.273, 12.757], [6.095, 4.151, 5.594], [6.893, 6.25, 13.62], [1.507, 3.139, 5.98], [9.418, 0.23, 5.811], [1.704, 8.107, 9.778], [2.141, 4.634, 5.74], [0.182, 6.115, 5.803], [6.014, 3.019, 10.01], [10.441, 2.784, 5.647], [6.279, 2.517, 5.784], [1.749, 6.162, 6.133], [7.219, 9.412, 6.662], [8.988, 1.961, 7.734], [4.075, 10.274, 12.445], [6.613, 10.173, 11.756], [2.459, 2.173, 5.083], [8.832, 9.543, 6.763], [4.238, 4.185, 15.685], [4.991, 6.832, 11.085], [9.513, 7.502, 10.551], [1.115, 6.201, 11.47], [9.32, 8.074, 6.367], [2.61, 7.685, 8.452], [4.846, 8.746, 6.124], [6.202, 2.205, 7.383], [6.778, 5.261, 6.584], [9.854, 9.511, 13.109], [9.443, 6.507, 6.739], [0.202, 1.154, 9.807], [9.116, 0.325, 12.45], [1.699, 2.822, 7.574], [9.465, 6.393, 8.37], [7.808, 2.2, 5.332], [0.598, 7.712, 10.92], [5.817, 4.662, 12.107], [3.26, 8.761, 5.9], [7.126, 2.231, 12.176], [5.09, 1.649, 5.067], [9.194, 1.832, 6.109], [2.786, 1.609, 9.634], [5.518, 9.682, 12.861], [9.324, 9.931, 8.262], [7.077, 6.498, 9.79], [3.969, 6.852, 8.766], [2.619, 8.9, 7.378], [6.53, 4.688, 8.084], [0.435, 8.84, 12.052], [5.839, 3.116, 11.633], [3.077, 2.262, 8.21], [6.088, 8.315, 7.03], [6.265, 6.781, 6.539], [8.677, 6.354, 9.778], [1.968, 1.382, 12.005], [3.602, 1.123, 5.553], [4.46, 2.383, 12.094], [8.343, 5.433, 6.24], [1.749, 6.509, 7.74], [8.704, 8.579, 13.746], [6.728, 1.64, 16.318], [5.746, 3.326, 8.461], [9.309, 0.91, 8.974], [5.484, 7.081, 9.578], [5.972, 8.356, 8.662], [3.092, 10.142, 5.05], [4.138, 3.494, 8.311], [10.397, 1.012, 16.3], [0.281, 7.932, 22.927], [0.33, 9.684, 24.881], [1.285, 8.163, 19.19], [1.696, 9.682, 23.406], [2.466, 10.132, 16.772], [6.626, 7.858, 18.944], [6.945, 2.675, 23.425], [0.168, 8.05, 20.901], [5.533, 0.93, 22.936], [6.96, 8.273, 14.802], [1.626, 4.338, 19.347], [9.536, 4.426, 24.517], [8.339, 3.936, 14.784], [8.388, 9.68, 24.947], [2.786, 4.117, 20.912], [4.439, 3.065, 20.662], [8.056, 4.425, 23.138], [1.463, 6.16, 21.135], [6.945, 6.176, 23.425], [3.131, 9.68, 24.941], [8.39, 6.179, 24.947], [1.696, 2.681, 23.404], [9.621, 9.694, 20.657], [5.696, 8.204, 20.76], [8.047, 4.374, 19.588], [7.774, 9.296, 16.484], [6.948, 9.677, 23.42], [3.93, 5.599, 20.107], [6.737, 9.751, 21.279], [5.575, 2.675, 24.897], [5.529, 4.425, 22.938], [1.694, 6.182, 23.406], [2.811, 7.932, 23.122], [6.486, 6.289, 21.282], [8.059, 7.927, 23.133], [9.535, 7.928, 24.516], [5.962, 4.603, 20.368], [8.508, 6.62, 15.811], [5.53, 7.921, 22.938], [8.389, 2.675, 24.95], [9.537, 0.929, 24.516], [5.575, 6.174, 24.897], [2.842, 9.721, 19.473], [0.279, 4.431, 22.925], [8.099, 2.353, 19.532], [8.586, 0.669, 18.345], [0.241, 8.411, 16.613], [0.332, 2.681, 24.882], [2.223, 6.352, 18.939], [6.367, 1.304, 19.055], [4.278, 4.429, 24.519], [5.574, 9.678, 24.888], [10.076, 4.852, 19.764], [6.039, 10.027, 14.367], [2.813, 0.93, 23.12], [1.715, 2.468, 21.352], [4.278, 7.928, 24.519], [9.344, 6.707, 20.293], [5.838, 5.075, 18.435], [0.248, 0.839, 20.891], [2.809, 4.434, 23.123], [0.331, 6.179, 24.883], [5.186, 1.09, 20.67], [0.284, 0.935, 22.925], [4.279, 0.928, 24.517], [1.984, 2.615, 17.055], [1.66, 9.734, 21.246], [8.062, 0.928, 23.13], [5.231, 6.835, 17.861], [3.132, 2.681, 24.933], [3.132, 6.182, 24.938], [0.48, 9.934, 14.256], [3.34, 1.43, 14.342], [1.449, 9.167, 15.641], [9.841, 3.113, 18.251], [1.109, 3.484, 10.522], [4.263, 9.702, 20.916], [3.401, 5.634, 15.259], [9.597, 2.422, 20.762], [0.522, 1.863, 17.617], [4.175, 6.03, 13.6], [0.116, 4.613, 11.603], [4.08, 1.577, 16.428], [2.46, 7.89, 15.049], [0.16, 5.958, 18.253], [7.018, 0.284, 17.336], [9.704, 5.797, 13.14], [0.009, 3.471, 12.82], [3.903, 7.957, 19.078], [9.094, 4.92, 10.586], [3.749, 0.933, 19.169], [1.044, 0.689, 18.982], [8.954, 7.661, 18.012], [3.241, 6.248, 17.15], [6.814, 2.65, 21.166], [5.378, 10.123, 17.398], [8.45, 5.554, 14.359], [1.85, 5.12, 14.894], [5.632, 8.047, 13.054], [5.693, 7.211, 16.003]]}, "structure_after_r2SCAN": {"cell_angstrom": [10.5, 10.5, 30.0], "elements": "O Si Si O O Si Si O O Si O O O O O O Si Si O O O O O Si O O O O O Si O O Si Si Si O O O O O Si O Si O O Si O Si O O O O O O Si Si Si O Si O Si O O O O O Si Si Si O O O O O O O Hf O O Hf Hf O Hf O Hf O O Hf O O O Hf O O Hf O Hf O O Hf O O O O Hf O O O Hf Hf O O O Hf O Hf O Hf O O O Hf O Hf O Hf O O O Hf O O Hf O O Hf O Hf O O O Hf O O O O Mo O O O Mo O Mo O Mo La O O Mo O O O O O O La O O O Mo O O O", "tags": "01110110100100100000110011110000010110001101001101000110001101001101100012212112121121211212222111121122221221122221211121122112121112212211212211111111111111111111111111111", "positions_angstrom": [[3.617, 1.126, 7.183], [1.433, 1.911, 10.52], [7.712, 0.935, 11.558], [8.113, 1.123, 9.999], [2.63, 7.328, 5.357], [5.469, 6.378, 12.543], [3.369, 1.313, 12.746], [6.095, 4.151, 5.594], [6.899, 6.381, 13.53], [1.507, 3.139, 5.98], [9.418, 0.23, 5.811], [1.7, 8.135, 9.752], [2.141, 4.634, 5.74], [0.182, 6.115, 5.803], [5.935, 3.057, 10.031], [10.441, 2.784, 5.647], [6.279, 2.517, 5.784], [1.749, 6.162, 6.133], [7.219, 9.412, 6.662], [8.988, 1.961, 7.734], [4.014, 10.363, 12.294], [6.548, 10.303, 11.54], [2.459, 2.173, 5.083], [8.832, 9.543, 6.763], [3.997, 4.437, 15.515], [4.983, 6.885, 11.042], [9.504, 7.55, 10.522], [1.12, 6.28, 11.466], [9.32, 8.074, 6.367], [2.61, 7.685, 8.452], [4.846, 8.746, 6.124], [6.202, 2.205, 7.383], [6.778, 5.261, 6.584], [9.871, 9.699, 12.983], [9.443, 6.507, 6.739], [0.196, 1.171, 9.785], [9.073, 0.462, 12.316], [1.699, 2.822, 7.574], [9.465, 6.393, 8.37], [7.808, 2.2, 5.332], [0.588, 7.77, 10.894], [5.775, 4.743, 12.116], [3.26, 8.761, 5.9], [7.087, 2.324, 12.156], [5.09, 1.649, 5.067], [9.194, 1.832, 6.109], [2.766, 1.652, 9.644], [5.483, 9.82, 12.672], [9.324, 9.931, 8.262], [7.078, 6.498, 9.768], [3.969, 6.852, 8.766], [2.619, 8.9, 7.378], [6.53, 4.688, 8.084], [0.432, 8.964, 11.953], [5.775, 3.194, 11.659], [3.077, 2.262, 8.21], [6.088, 8.315, 7.03], [6.265, 6.781, 6.539], [8.678, 6.375, 9.78], [1.906, 1.482, 11.992], [3.602, 1.123, 5.553], [4.407, 2.479, 12.206], [8.343, 5.433, 6.24], [1.749, 6.509, 7.74], [8.754, 8.741, 13.628], [6.539, 2.034, 15.93], [5.746, 3.326, 8.461], [9.31, 0.922, 8.96], [5.489, 7.081, 9.551], [5.972, 8.356, 8.662], [3.092, 10.142, 5.05], [4.138, 3.494, 8.311], [10.242, 1.52, 15.912], [0.13, 8.467, 22.588], [0.179, 10.218, 24.543], [1.115, 8.694, 18.836], [1.545, 10.216, 23.068], [2.432, 10.447, 16.766], [6.514, 8.298, 18.653], [6.793, 3.21, 23.087], [0.06, 8.595, 20.586], [5.382, 1.464, 22.598], [6.961, 8.547, 14.641], [1.485, 4.862, 19.062], [9.385, 4.96, 24.179], [8.422, 4.233, 14.888], [8.237, 10.214, 24.608], [2.674, 4.62, 20.595], [4.31, 3.552, 20.362], [7.905, 4.959, 22.8], [1.38, 6.751, 20.811], [6.793, 6.71, 23.086], [2.98, 10.214, 24.602], [8.239, 6.714, 24.608], [1.544, 3.215, 23.065], [9.496, 10.212, 20.27], [5.564, 8.727, 20.428], [7.914, 4.92, 19.336], [7.715, 9.728, 16.224], [6.797, 10.212, 23.082], [3.826, 6.09, 19.785], [6.594, 10.288, 20.926], [5.423, 3.21, 24.559], [5.378, 4.959, 22.6], [1.543, 6.716, 23.068], [2.659, 8.467, 22.784], [6.346, 6.809, 20.968], [7.908, 8.462, 22.795], [9.383, 8.462, 24.178], [5.842, 5.092, 20.104], [8.459, 6.989, 15.713], [5.379, 8.455, 22.6], [8.238, 3.209, 24.612], [9.386, 1.463, 24.177], [5.424, 6.708, 24.559], [2.693, 10.222, 19.054], [0.128, 4.965, 22.587], [7.948, 2.909, 19.163], [8.465, 1.216, 17.985], [0.36, 8.706, 16.226], [0.181, 3.216, 24.544], [2.077, 6.875, 18.66], [6.214, 1.865, 18.671], [4.126, 4.964, 24.18], [5.423, 10.212, 24.549], [9.925, 5.36, 19.438], [6.053, 10.267, 14.123], [2.662, 1.464, 22.782], [1.57, 2.988, 21.015], [4.127, 8.463, 24.18], [9.252, 7.225, 19.987], [5.714, 5.454, 18.147], [0.123, 1.366, 20.544], [2.658, 4.968, 22.784], [0.179, 6.714, 24.545], [5.066, 1.6, 20.314], [0.133, 1.47, 22.586], [4.128, 1.462, 24.179], [1.784, 3.105, 16.73], [1.53, 10.266, 20.897], [7.91, 1.462, 22.792], [5.126, 7.232, 17.634], [2.981, 3.215, 24.595], [2.981, 6.717, 24.6], [0.497, 10.277, 14.043], [3.149, 1.295, 14.334], [1.574, 9.586, 15.391], [9.63, 3.684, 17.858], [1.054, 3.545, 10.509], [4.137, 10.232, 20.495], [3.259, 5.944, 15.092], [9.463, 2.937, 20.375], [0.295, 2.386, 17.252], [4.135, 6.252, 13.488], [0.113, 4.704, 11.622], [3.94, 2.007, 16.377], [2.623, 8.353, 14.789], [0.045, 6.465, 17.94], [6.917, 0.747, 17.002], [9.696, 5.962, 13.086], [0.025, 3.608, 12.878], [3.739, 8.425, 18.752], [9.08, 4.961, 10.606], [3.577, 1.49, 18.812], [0.847, 1.232, 18.613], [8.965, 8.258, 17.766], [3.138, 6.635, 16.894], [6.689, 3.145, 20.831], [5.315, 10.536, 17.193], [8.464, 5.815, 14.338], [1.678, 5.561, 14.676], [5.671, 8.204, 12.908], [5.648, 7.554, 15.8]]}, "run_times": ["melt and quench of 2 cells with the learned potential PET-MAD, 64 runs (173 atoms): 2,351 to 5,609 s each on 4 vCPUs (AMD EPYC, Intel Xeon).", "r²SCAN relaxation, 127 runs (173 atoms): 161 to 933 s each on 16 vCPUs (AMD EPYC, Intel Xeon).", "HSE06 single point, 4 runs (173 atoms): 524 to 1,061 s each on 16 vCPUs (AMD EPYC, Intel Xeon)."]}